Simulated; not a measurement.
{"formula": "Sc2WRuC3", "space_group": "Cm", "property": "electric field gradients and quadrupole couplings", "method": {"name": "r²SCAN", "program": "dft", "known_error": "In our tests on 74 crystals, 83 quadrupole couplings of various elements lay typically 10% from the measured ones, and within 25% four times in five, though small ones can be far off."}, "notes": ["The gradients are for atoms at rest. Vzz is the tensor's principal value of largest size. A coupling is the size of eQVzz/h, for the isotope's tabulated quadrupole moment Q (Stone, IAEA, INDC(NDS)-0833, 2021). A site's number counts its element's sites in the structure's order.", "Spin–orbit coupling is left out, which can move the gradients at and beside W. In our tests it moved some heavy elements' by next to nothing, and Bi's in Bi₂Se₃ by over half.", "We haven't compared a gradient at W with measurement, so the known error doesn't cover it."], "structure": {"cell": {"a": 10.935, "b": 3.215, "c": 5.457, "beta": 109.97}, "sites": [["Sc", "2a", 0, 0, 0], ["Sc", "2a", 0.2255, 0, 0.6838], ["W", "2a", 0.4585, 0, 0.5055], ["Ru", "2a", 0.7692, 0, 0.1564], ["C", "2a", 0.3711, 0, 0.0957], ["C", "2a", 0.6148, 0, 0.8291], ["C", "2a", 0.8562, 0, 0.5711]], "relaxed_in": "r²SCAN", "starting_structure": "a calculated one from the Open Quantum Materials Database"}, "values": {"sites": {"Sc1": {"Vzz_1e21_V_per_m2": 1.87, "asymmetry": 0.04, "Vzz_axis": "towards a neighbouring C", "isotope": "45Sc", "quadrupole_coupling_size_MHz": 9.97, "highest_NQR_line_MHz": 2.14}, "Sc2": {"Vzz_1e21_V_per_m2": 2.61, "asymmetry": 0.28, "Vzz_axis": "at 22° to its shortest bond (to C)", "isotope": "45Sc", "quadrupole_coupling_size_MHz": 13.9, "highest_NQR_line_MHz": 2.95}, "W": {"Vzz_1e21_V_per_m2": -39.9, "asymmetry": 0.28}, "Ru": {"Vzz_1e21_V_per_m2": -8.59, "asymmetry": 0.51, "isotope": "101Ru", "quadrupole_coupling_size_MHz": 95.5, "highest_NQR_line_MHz": 27.4}, "C1": {"Vzz_1e21_V_per_m2": -1.43, "asymmetry": 0.2}, "C2": {"Vzz_1e21_V_per_m2": -1.85, "asymmetry": 0.55}, "C3": {"Vzz_1e21_V_per_m2": 0.97, "asymmetry": 0.36}}}, "ground_state": {"method": "r²SCAN", "program": "dft", "energy_above_hull_meV_per_atom": 18, "magnetic_order": "none"}, "notes_on_the_results": {"notes": ["At W, Ru, C1, C2 and C3, a coarser mesh of k-points may change the gradient by up to a quarter, or by 0.04 × 10²¹ V/m² where it is small."]}, "run_times": {"this_property": ["r²SCAN single point with electric field gradients, 2 runs (7 atoms): 23 s (2,160 k-points) and 51 s (4,704 k-points) on 16 vCPUs (AMD EPYC)."]}}